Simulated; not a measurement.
{"formula": "MoO2", "space_group": "P2_1/c", "property": "relaxed structure and ground state", "method": {"name": "vdW-DF3-opt2", "program": "VASP 6.6.1", "in_general": "The crystal is relaxed with density functional theory in VASP, a plane-wave PAW code, using vdW-DF3-opt2, a nonlocal van der Waals functional, with spin. DFT starts from a learned potential's guess (PET-MAD or PET-OMat) where that lies near the starting structure, and from the starting structure too where the guess goes far. A few collinear magnetic orders are tried wherever a moment survives, and the relaxation keeps the starting symmetry unless such an order lowers it. All this is at 0 K, for perfectly ordered crystals, without zero-point energy, spin–orbit coupling or a Hubbard U. VASP gives the energies, forces and stresses, and our own optimiser moves the atoms and the cell, with the stress corrected for the finite cutoff."}, "values": {"volume_Å3_per_atom": 11.01, "density_g_per_cm3": 6.44, "formation_energy_eV_per_atom": -2.138, "band_gap_eV": 0.0, "magnetic_order": "none"}, "structure": {"cell": {"a": 5.549, "b": 4.878, "c": 5.639, "beta": 120.09}, "sites": [["Mo", "4e", 0.2311, 0.0069, 0.2153], ["O", "4e", 0.1123, 0.7172, 0.3776], ["O", "4e", 0.3905, 0.1966, 0.5929]], "relaxed_in": "vdW-DF3-opt2", "starting_structure": "a calculated one from the Materials Project", "before_relaxation": {"space_group": "P2_1/c", "cell": {"a": 5.541, "b": 4.869, "c": 5.641, "beta": 120.18}, "sites": [["Mo", "4e", 0.2299, 0.0078, 0.2132], ["O", "4e", 0.1118, 0.719, 0.3777], ["O", "4e", 0.3906, 0.1979, 0.5917]]}}, "notes_on_the_results": {"notes": ["Relaxed MoO₂: space group P2_1/c, 12 atoms in the primitive cell, 11.01 Å³ per atom, 6.44 g/cm³", "Neighbours: Mo has 6 O at 1.97 to 2.07 Å and 1 Mo at 2.50 Å [MoO₆ octahedron, angles 83 to 102°]. O1 has 3 Mo (1 at 1.97, 1 at 1.99 and 1 at 2.00 Å). O2 has 3 Mo (1 at 1.99 and 2 at 2.07 Å).", "Formation energy: −2.138 eV per atom, from bcc Mo (space group Im-3m) and O₂ molecules.", "Magnetism: no moments. No lower state came from starting with parallel or opposed spins.", "Band gap (vdW-DF3-opt2): none, so it is a metal. Its electrons could fill whole bands, but these overlap the next by at least 1.03 eV. The density of states at the Fermi level, averaged over about 0.1 eV, is 0.18 per eV per atom."]}, "run_times": {"this_calculation": ["VASP, vdW-DF3-opt2 single point, 7 runs (12 atoms): from 70 s (96 k-points, light settings) to 3.0 min (336 k-points) on 16 vCPUs, summing to 13 min.", "VASP, vdW-DF3-opt2 single point, 2 runs (24 atoms, 48 k-points, spin-polarised, light settings): 95 s to 5.2 min each on 32 vCPUs (AMD EPYC).", "The learned potential PET-OMat, finite-difference Hessian to precondition DFT's relaxation, 2 runs (12 atoms): 9 to 10 s each on 4 vCPUs (AMD EPYC).", "VASP, vdW-DF3-opt2 relaxation, 2 runs (12 atoms): 8.0 min (144 k-points, 5 steps) and 9.3 min (336 k-points, 4 steps) on 16 vCPUs (AMD EPYC).", "VASP, vdW-DF3-opt2 single point with band energies (12 atoms, 320 k-points, bands at 281 k-points): 5.8 min on 16 vCPUs (AMD EPYC).", "Together these used 13 vCPU-hours."]}}